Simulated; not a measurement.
{"formula": "SmCu2Si2", "space_group": "I4/mmm", "property": "Bader charges", "method": {"name": "r²SCAN, with Bader's analysis of the density", "program": "our DFT code", "known_error": "In our tests on ten compounds of lanthanides with 4f in the core, our DFT code's charge on the lanthanide was 0.03 to 0.08 e higher than VASP's, and no other element's differed by more."}, "notes": ["A Bader charge is not an oxidation state: in a salt it's usually smaller, and in an alloy it also counts how the atoms share the space.", "Our own script averages the atoms' charges, and gives any maximum of the density on a bond between two like atoms of a non-metal or metalloid to those atoms.", "Electrons between the atoms, as in an electride, count as an atom's unless the density has a maximum there.", "The remaining notes are on the crystal's structure and ground state.", "Sm is calculated as trivalent, with its 4f electrons held in the core, so their moment and levels are left out. Its PAW file is pslibrary's, regenerated with an added f projector that was set by agreement with VASP."], "values": {"mean_charges_e": {"Sm": 1.55, "Cu": -0.3, "Si": -0.47}, "mean_basin_volumes_Å3": {"Sm": 17.6, "Cu": 13.9, "Si": 17.2}}, "structure": {"cell": {"a": 4.022, "c": 9.894}, "sites": [["Sm", "2a", 0, 0, 0], ["Cu", "4d", 0, 0.5, 0.25], ["Si", "4e", 0, 0, 0.3796]], "relaxed_in": "r²SCAN", "starting_structure": "a calculated one from the Materials Project"}, "ground_state": {"method": "r²SCAN", "program": "our DFT code", "energy_above_hull_meV_per_atom": 0, "magnetic_order_without_4f_moments": "none"}, "run_times": {"this_property": ["Our DFT code, r²SCAN single point with Bader charges (5 atoms, 1,125 k-points): 16 s on 4 vCPUs (AMD EPYC)."]}}